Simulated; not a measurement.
{"formula": "C10H18P2Sn", "space_group": "C2/c", "property": "spin–orbit splittings at the band edges", "method": {"name": "r²SCAN with spin–orbit coupling", "program": "dft", "known_error": "In our tests on 11 semiconductors with no atom heavier than tellurium, r²SCAN's split-off energies were typically 5% under the measured ones (in Carrier and Wei, arXiv:cond-mat/0403409), while its gaps are usually too narrow, and its spin splittings have had only one test against measurement (Sakano et al., arXiv:1205.3005)."}, "notes": ["The bands, and so the gap, were made self-consistent with spin–orbit coupling, with no atom moved.", "The crystal has an inversion, which with time reversal keeps every level twofold, so no band's spins are split.", "Coordinates of k are in the reciprocal axes of the conventional cell.", "The remaining notes are on the crystal's structure and ground state.", "In a crystal of molecules, the gap in r²SCAN+rVV10 was typically 35 to 45% narrower than by G₀W₀ in our tests."], "values": {"r²SCAN_gap_without_the_coupling_eV": 2.63, "r²SCAN_gap_with_the_coupling_eV": 2.62, "valence_top_at": "zone-boundary point k = (1, 0, 0)", "conduction_bottom_at": "zone-boundary point k = (1, 0, 0)", "valence_spin_splitting_meV": 0, "valence_spin_splitting_coefficient_α_eV_Å": 0, "conduction_spin_splitting_meV": 0, "conduction_spin_splitting_coefficient_α_eV_Å": 0}, "structure": {"cell": {"a": 19.471, "b": 5.977, "c": 10.475, "beta": 95.58}, "sites": [["Sn", "4e", 0, 0.0744, 0.25], ["C", "8f", 0.058, 0.2816, 0.7946], ["C", "8f", 0.1323, 0.298, 0.8504], ["C", "8f", 0.1415, 0.1857, 0.9822], ["C", "8f", 0.1521, 0.4538, 0.3665], ["C", "8f", 0.1799, 0.1884, 0.7606], ["P", "8f", 0.0211, 0.3008, 0.6305], ["H", "8f", 0.1079, 0.2633, 0.0475], ["H", "8f", 0.1183, 0.3702, 0.429], ["H", "8f", 0.1288, 0.0079, 0.9757], ["H", "8f", 0.1472, 0.3691, 0.2736], ["H", "8f", 0.1689, 0.0099, 0.7492], ["H", "8f", 0.1738, 0.2659, 0.6654], ["H", "8f", 0.1948, 0.2029, 0.0246], ["H", "8f", 0.2055, 0.4366, 0.4085], ["H", "8f", 0.2339, 0.2074, 0.7986]], "relaxed_in": "r²SCAN+rVV10", "starting_structure": "a measured one from the Crystallography Open Database"}, "ground_state": {"method": "r²SCAN+rVV10", "program": "dft", "energy_above_hull_meV_per_atom": 134, "magnetic_order": "none"}, "notes_on_the_results": {"notes": ["Without the coupling, neither edge is a threefold level that lies clear of the other bands, so no split-off energy is given.", "The remaining notes are on the crystal's structure and ground state.", "Its volume ends 5% smaller than in the measured structure from which it began. The calculation leaves out thermal and zero-point expansion."]}, "run_times": {"this_property": ["r²SCAN single point, 2 runs (62 atoms): 5 s (16 k-points) and 14 s (80 k-points) on 16 vCPUs (AMD EPYC).", "r²SCAN single point with band energies, 2 runs (62 atoms, 16 k-points): 9 s (bands at 12 k-points) and 17 s (bands at 53 k-points) on 16 vCPUs (AMD EPYC).", "r²SCAN+SOC single point with band energies (62 atoms, 16 k-points, with a search for the band edges over many further k-points): 34 s on 16 vCPUs (Intel Xeon).", "Together these used 21 vCPU-minutes."]}}